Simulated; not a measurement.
{"material": "amorphous Al₂Ca₂O₅ on 4H-SiC", "family": "amorphous insulators on GaN and silicon carbide", "design": {"channel": "4H-SiC", "host": "Ca", "guest": "Al", "share": 0.5, "nitrogen": 0}, "what": "one periodic stack of amorphous Al₂Ca₂O₅ and 4H-SiC(0001), with two interfaces", "formula": "Al24Ca24C120H24O72Si120", "method": "Quenched from the melt with the learned potential PET-MAD, and partly relaxed in r²SCAN with the channel's inner planes held. The barriers use this stack's line-up, HSE06 edges for the channel, and dielectric-dependent PBE0 edges for the vibrating glass. The channel is two mirrored halves, whose backs are capped with hydrogen and face each other across a gap.", "check_against_measurements": {"summary": "Barriers for holes were compared with 18 photoemission values from three groups, mostly of simple oxides on GaN. A change of insulator within one group's values was 0.63 eV off, against 1.03 eV for predicting no change, but among the metal oxides alone it was hardly better than predicting no change. Barriers for electrons failed the same check (1.6 eV off, no better than no change), and oxynitrides, the interface's own dipole and the other properties are unchecked.", "properties": {"barrier for holes": {"bar": "missed, with an error in a change of 0.63 eV, where 0.5 was allowed and predicting no change gives 1.03", "least_change_taken_as_resolved": "0.65 eV"}}, "failed": {"barrier for electrons": "an error in a change of 1.63 eV, against a bar of 0.50 and 1.60 for predicting no change"}}, "known_limit": "Against 12 measured cases on GaN and SiC, ten of this method's conduction edges were within about 0.8 eV, as often high as low. MgO's was about 3 eV too low, and that of an oxide of Al and Ti 1.5 eV too high. So a change in the barrier for electrons between insulators was no better than predicting none.", "caveats": ["By our own rule, a cell is partly crystallised if its cations' strongest Bragg peak is over half a perfect crystal's. Glassy ones have 0.15 to 0.4 of it, and some lie between.", "The hybrid's gaps of these glasses can miss those of real films by about 2 eV either way. Silica's is 9.9 eV against a measured 8.9 (Afanas'ev and Stesmans, 2000), and MgO's barriers on GaN are 2.3 eV for holes and 0.1 for electrons, against a measured 1.2 and 2.8 (Supardan and colleagues, 2019)."], "against_photoemission": "This very pair wasn't compared. In the check's Al₂O₃ on 4H-SiC, the insulator's conduction edge over the channel's valence edge is 0.82 eV below one group's measured value, and the barrier for holes is 0.71 eV above one group's measured value. In the check's Al₂Hf₂O₇ on 4H-SiC, the insulator's conduction edge over the channel's valence edge is 0.24 eV below one group's measured value, and the barrier for holes is 1.01 eV above one group's measured value. This design may miss by another amount.", "quench_ps": 13.8, "partly_crystallised": false, "strongest_bragg_peak_of_the_cations": 0.248, "barriers_ev": {"electrons": 0.734, "holes": 2.477}, "r2scan_gap_at_one_k_point_ev": 0.992, "largest_force_left_ev_angstrom": 0.045, "structure_from_learned_potential": {"lattice_angstrom": [[9.228, 5.328, 0.0], [-9.228, 5.328, 0.0], [0.0, 0.0, 46.641]], "sites_fractional": [["Si", 0.9968, 0.4936, 0.5885], ["Si", 0.1626, 0.8342, 0.5882], ["Si", 0.0004, 0.9966, 0.5865], ["Si", 0.1609, 0.3246, 0.5883], ["Si", 0.3321, 0.6656, 0.5801], ["Si", 0.3315, 0.1669, 0.5866], ["Si", 0.4996, 0.4995, 0.5873], ["Si", 0.6728, 0.833, 0.5888], ["Si", 0.5004, 0.0017, 0.5899], ["Si", 0.658, 0.33, 0.5876], ["Si", 0.8346, 0.6676, 0.5879], ["Si", 0.8298, 0.1589, 0.589], ["C", 0.1641, 0.6655, 0.5748], ["C", 0.3331, 0.9984, 0.575], ["C", 0.1649, 0.1639, 0.5731], ["C", 0.3294, 0.4964, 0.5748], ["C", 0.5018, 0.8334, 0.5757], ["C", 0.4964, 0.3333, 0.5728], ["C", 0.6659, 0.6651, 0.5743], ["C", 0.8336, 0.9977, 0.5737], ["C", 0.6655, 0.165, 0.5751], ["C", 0.8311, 0.4973, 0.575], ["C", 0.9989, 0.8311, 0.573], ["C", 0.9969, 0.3282, 0.5747], ["Si", 0.1654, 0.6665, 0.5331], ["Si", 0.3335, 0.0002, 0.5341], ["Si", 0.1659, 0.166, 0.5332], ["Si", 0.3324, 0.4984, 0.533], ["Si", 0.5013, 0.8345, 0.5335], ["Si", 0.4998, 0.3335, 0.5331], ["Si", 0.6672, 0.6665, 0.5338], ["Si", 0.8337, 0.9998, 0.5336], ["Si", 0.6666, 0.1667, 0.5342], ["Si", 0.8325, 0.4991, 0.5341], ["Si", 0.9997, 0.8332, 0.5332], ["Si", 0.9986, 0.3315, 0.5341], ["C", 0.1667, 0.5, 0.5202], ["C", 0.3333, 0.8333, 0.5202], ["C", 0.1667, 1.0, 0.5202], ["C", 0.3333, 0.3333, 0.5202], ["C", 0.5, 0.6667, 0.5202], ["C", 0.5, 0.1667, 0.5202], ["C", 0.6667, 0.5, 0.5202], ["C", 0.8333, 0.8333, 0.5202], ["C", 0.6667, 1.0, 0.5202], ["C", 0.8333, 0.3333, 0.5202], ["C", 0.0, 0.6667, 0.5202], ["C", 0.0, 0.1667, 0.5202], ["Si", 0.1667, 0.5, 0.4796], ["Si", 0.3333, 0.8333, 0.4796], ["Si", 0.1667, 1.0, 0.4796], ["Si", 0.3333, 0.3333, 0.4796], ["Si", 0.5, 0.6667, 0.4796], ["Si", 0.5, 0.1667, 0.4796], ["Si", 0.6667, 0.5, 0.4796], ["Si", 0.8333, 0.8333, 0.4796], ["Si", 0.6667, 1.0, 0.4796], ["Si", 0.8333, 0.3333, 0.4796], ["Si", 0.0, 0.6667, 0.4796], ["Si", 0.0, 0.1667, 0.4796], ["C", 0.1667, 0.6667, 0.4661], ["C", 0.3333, 0.0, 0.4661], ["C", 0.1667, 0.1667, 0.4661], ["C", 0.3333, 0.5, 0.4661], ["C", 0.5, 0.8333, 0.4661], ["C", 0.5, 0.3333, 0.4661], ["C", 0.6667, 0.6667, 0.4661], ["C", 0.8333, 0.0, 0.4661], ["C", 0.6667, 0.1667, 0.4661], ["C", 0.8333, 0.5, 0.4661], ["C", 0.0, 0.8333, 0.4661], ["C", 0.0, 0.3333, 0.4661], ["Si", 0.1667, 0.6667, 0.4256], ["Si", 0.3333, 0.0, 0.4256], ["Si", 0.1667, 0.1667, 0.4256], ["Si", 0.3333, 0.5, 0.4256], ["Si", 0.5, 0.8333, 0.4256], ["Si", 0.5, 0.3333, 0.4256], ["Si", 0.6667, 0.6667, 0.4256], ["Si", 0.8333, 0.0, 0.4256], ["Si", 0.6667, 0.1667, 0.4256], ["Si", 0.8333, 0.5, 0.4256], ["Si", 0.0, 0.8333, 0.4256], ["Si", 0.0, 0.3333, 0.4256], ["C", 1.0, 0.5, 0.4122], ["C", 0.1667, 0.8333, 0.4122], ["C", 0.0, 0.0, 0.4122], ["C", 0.1667, 0.3333, 0.4122], ["C", 0.3333, 0.6667, 0.4122], ["C", 0.3333, 0.1667, 0.4122], ["C", 0.5, 0.5, 0.4122], ["C", 0.6667, 0.8333, 0.4122], ["C", 0.5, 1.0, 0.4122], ["C", 0.6667, 0.3333, 0.4122], ["C", 0.8333, 0.6667, 0.4122], ["C", 0.8333, 0.1667, 0.4122], ["Si", 1.0, 0.5, 0.3716], ["Si", 0.1667, 0.8333, 0.3716], ["Si", 0.0, 0.0, 0.3716], ["Si", 0.1667, 0.3333, 0.3716], ["Si", 0.3333, 0.6667, 0.3716], ["Si", 0.3333, 0.1667, 0.3716], ["Si", 0.5, 0.5, 0.3716], ["Si", 0.6667, 0.8333, 0.3716], ["Si", 0.5, 1.0, 0.3716], ["Si", 0.6667, 0.3333, 0.3716], ["Si", 0.8333, 0.6667, 0.3716], ["Si", 0.8333, 0.1667, 0.3716], ["C", 0.1667, 0.6667, 0.3581], ["C", 0.3333, 0.0, 0.3581], ["C", 0.1667, 0.1667, 0.3581], ["C", 0.3333, 0.5, 0.3581], ["C", 0.5, 0.8333, 0.3581], ["C", 0.5, 0.3333, 0.3581], ["C", 0.6667, 0.6667, 0.3581], ["C", 0.8333, 0.0, 0.3581], ["C", 0.6667, 0.1667, 0.3581], ["C", 0.8333, 0.5, 0.3581], ["C", 0.0, 0.8333, 0.3581], ["C", 0.0, 0.3333, 0.3581], ["H", 0.1667, 0.6667, 0.3352], ["H", 0.3333, 0.0, 0.3352], ["H", 0.1667, 0.1667, 0.3352], ["H", 0.3333, 0.5, 0.3352], ["H", 0.5, 0.8333, 0.3352], ["H", 0.5, 0.3333, 0.3352], ["H", 0.6667, 0.6667, 0.3352], ["H", 0.8333, 0.0, 0.3352], ["H", 0.6667, 0.1667, 0.3352], ["H", 0.8333, 0.5, 0.3352], ["H", 0.0, 0.8333, 0.3352], ["H", 0.0, 0.3333, 0.3352], ["Si", 0.0029, 0.5055, 0.9994], ["Si", 0.1651, 0.8394, 0.0007], ["Si", 0.0022, 0.0089, 0.9972], ["Si", 0.1654, 0.3435, 0.9977], ["Si", 0.3319, 0.6694, 0.9985], ["Si", 0.3351, 0.1749, 0.9986], ["Si", 0.5017, 0.5, 0.0011], ["Si", 0.6666, 0.8378, 1.0], ["Si", 0.5013, 0.0025, 0.0004], ["Si", 0.6687, 0.335, 0.0019], ["Si", 0.834, 0.6701, 0.9996], ["Si", 0.8316, 0.1698, 0.9994], ["C", 0.1674, 0.6716, 0.0134], ["C", 0.3337, 0.0058, 0.0124], ["C", 0.1684, 0.1748, 0.0116], ["C", 0.3341, 0.5038, 0.0127], ["C", 0.4977, 0.8347, 0.0133], ["C", 0.5012, 0.3342, 0.0143], ["C", 0.6679, 0.6695, 0.0132], ["C", 0.8352, 0.005, 0.0128], ["C", 0.6668, 0.1682, 0.0144], ["C", 0.8354, 0.5039, 0.0131], ["C", 0.9984, 0.8389, 0.0129], ["C", 0.9989, 0.3374, 0.0126], ["Si", 0.1669, 0.6673, 0.0538], ["Si", 0.3334, 0.0012, 0.0536], ["Si", 0.1668, 0.1683, 0.053], ["Si", 0.3331, 0.5005, 0.0535], ["Si", 0.4992, 0.8332, 0.0538], ["Si", 0.4996, 0.3329, 0.0544], ["Si", 0.6672, 0.6673, 0.0539], ["Si", 0.8342, 0.0011, 0.0534], ["Si", 0.6668, 0.1666, 0.0544], ["Si", 0.8341, 0.501, 0.054], ["Si", 0.9992, 0.8346, 0.0536], ["Si", 1.0, 0.3339, 0.0535], ["C", 0.1667, 0.5, 0.0674], ["C", 0.3333, 0.8333, 0.0674], ["C", 0.1667, 1.0, 0.0674], ["C", 0.3333, 0.3333, 0.0674], ["C", 0.5, 0.6667, 0.0674], ["C", 0.5, 0.1667, 0.0674], ["C", 0.6667, 0.5, 0.0674], ["C", 0.8333, 0.8333, 0.0674], ["C", 0.6667, 1.0, 0.0674], ["C", 0.8333, 0.3333, 0.0674], ["C", 0.0, 0.6667, 0.0674], ["C", 0.0, 0.1667, 0.0674], ["Si", 0.1667, 0.5, 0.108], ["Si", 0.3333, 0.8333, 0.108], ["Si", 0.1667, 1.0, 0.108], ["Si", 0.3333, 0.3333, 0.108], ["Si", 0.5, 0.6667, 0.108], ["Si", 0.5, 0.1667, 0.108], ["Si", 0.6667, 0.5, 0.108], ["Si", 0.8333, 0.8333, 0.108], ["Si", 0.6667, 1.0, 0.108], ["Si", 0.8333, 0.3333, 0.108], ["Si", 0.0, 0.6667, 0.108], ["Si", 0.0, 0.1667, 0.108], ["C", 0.1667, 0.6667, 0.1215], ["C", 0.3333, 0.0, 0.1215], ["C", 0.1667, 0.1667, 0.1215], ["C", 0.3333, 0.5, 0.1215], ["C", 0.5, 0.8333, 0.1215], ["C", 0.5, 0.3333, 0.1215], ["C", 0.6667, 0.6667, 0.1215], ["C", 0.8333, 0.0, 0.1215], ["C", 0.6667, 0.1667, 0.1215], ["C", 0.8333, 0.5, 0.1215], ["C", 0.0, 0.8333, 0.1215], ["C", 0.0, 0.3333, 0.1215], ["Si", 0.1667, 0.6667, 0.162], ["Si", 0.3333, 0.0, 0.162], ["Si", 0.1667, 0.1667, 0.162], ["Si", 0.3333, 0.5, 0.162], ["Si", 0.5, 0.8333, 0.162], ["Si", 0.5, 0.3333, 0.162], ["Si", 0.6667, 0.6667, 0.162], ["Si", 0.8333, 0.0, 0.162], ["Si", 0.6667, 0.1667, 0.162], ["Si", 0.8333, 0.5, 0.162], ["Si", 0.0, 0.8333, 0.162], ["Si", 0.0, 0.3333, 0.162], ["C", 1.0, 0.5, 0.1753], ["C", 0.1667, 0.8333, 0.1753], ["C", 0.0, 0.0, 0.1753], ["C", 0.1667, 0.3333, 0.1753], ["C", 0.3333, 0.6667, 0.1753], ["C", 0.3333, 0.1667, 0.1753], ["C", 0.5, 0.5, 0.1753], ["C", 0.6667, 0.8333, 0.1753], ["C", 0.5, 1.0, 0.1753], ["C", 0.6667, 0.3333, 0.1753], ["C", 0.8333, 0.6667, 0.1753], ["C", 0.8333, 0.1667, 0.1753], ["Si", 1.0, 0.5, 0.2159], ["Si", 0.1667, 0.8333, 0.2159], ["Si", 0.0, 0.0, 0.2159], ["Si", 0.1667, 0.3333, 0.2159], ["Si", 0.3333, 0.6667, 0.2159], ["Si", 0.3333, 0.1667, 0.2159], ["Si", 0.5, 0.5, 0.2159], ["Si", 0.6667, 0.8333, 0.2159], ["Si", 0.5, 1.0, 0.2159], ["Si", 0.6667, 0.3333, 0.2159], ["Si", 0.8333, 0.6667, 0.2159], ["Si", 0.8333, 0.1667, 0.2159], ["C", 0.1667, 0.6667, 0.2295], ["C", 0.3333, 0.0, 0.2295], ["C", 0.1667, 0.1667, 0.2295], ["C", 0.3333, 0.5, 0.2295], ["C", 0.5, 0.8333, 0.2295], ["C", 0.5, 0.3333, 0.2295], ["C", 0.6667, 0.6667, 0.2295], ["C", 0.8333, 0.0, 0.2295], ["C", 0.6667, 0.1667, 0.2295], ["C", 0.8333, 0.5, 0.2295], ["C", 0.0, 0.8333, 0.2295], ["C", 0.0, 0.3333, 0.2295], ["H", 0.1667, 0.6667, 0.2524], ["H", 0.3333, 0.0, 0.2524], ["H", 0.1667, 0.1667, 0.2524], ["H", 0.3333, 0.5, 0.2524], ["H", 0.5, 0.8333, 0.2524], ["H", 0.5, 0.3333, 0.2524], ["H", 0.6667, 0.6667, 0.2524], ["H", 0.8333, 0.0, 0.2524], ["H", 0.6667, 0.1667, 0.2524], ["H", 0.8333, 0.5, 0.2524], ["H", 0.0, 0.8333, 0.2524], ["H", 0.0, 0.3333, 0.2524], ["Al", 0.1532, 0.2946, 0.769], ["Ca", 0.8257, 0.6747, 0.7067], ["O", 0.9223, 0.6497, 0.9139], ["O", 0.9723, 0.1777, 0.782], ["O", 0.4918, 0.4959, 0.6222], ["O", 0.0109, 0.0262, 0.9625], ["O", 0.7051, 0.6486, 0.8562], ["O", 0.5073, 0.0025, 0.6244], ["O", 0.1571, 0.3654, 0.9628], ["O", 0.9994, 0.1295, 0.666], ["O", 0.6644, 0.3244, 0.9661], ["Al", 0.523, 0.338, 0.9462], ["O", 0.2448, 0.2161, 0.7883], ["Ca", 0.2236, 0.788, 0.8251], ["O", 0.3241, 0.2741, 0.6678], ["O", 0.6619, 0.8364, 0.9658], ["Ca", 0.655, 0.7785, 0.8248], ["O", 0.8229, 0.1362, 0.6239], ["O", 0.1572, 0.9933, 0.6676], ["O", 0.5203, 0.1929, 0.924], ["O", 0.8796, 0.3386, 0.8156], ["O", 0.0369, 0.6685, 0.8604], ["Al", 0.9796, 0.7622, 0.7809], ["O", 0.6104, 0.4505, 0.6703], ["O", 0.1771, 0.7041, 0.9211], ["Ca", 0.9862, 0.3186, 0.653], ["O", 0.0289, 0.442, 0.9061], ["Al", 0.6589, 0.1653, 0.947], ["Ca", 0.6118, 0.2824, 0.703], ["O", 0.6009, 0.4704, 0.9183], ["Ca", 0.0283, 0.0442, 0.7088], ["Ca", 0.3813, 0.0334, 0.7549], ["Al", 0.1114, 0.1628, 0.8681], ["O", 0.8475, 0.6824, 0.6225], ["O", 0.4563, 0.0729, 0.6751], ["Ca", 0.6369, 0.6252, 0.76], ["O", 0.6124, 0.8149, 0.7752], ["O", 0.4386, 0.9696, 0.7984], ["Al", 0.8207, 0.9815, 0.6505], ["Ca", 0.9009, 0.8092, 0.8787], ["O", 0.7603, 0.2618, 0.6711], ["O", 0.142, 0.9194, 0.7927], ["O", 0.8198, 0.7336, 0.7985], ["O", 0.3114, 0.4999, 0.9138], ["O", 0.4038, 0.4653, 0.7718], ["O", 0.1385, 0.0269, 0.8484], ["Al", 0.4606, 0.8367, 0.78], ["O", 0.3892, 0.1845, 0.8265], ["O", 0.012, 0.9941, 0.622], ["O", 0.002, 0.4899, 0.6228], ["O", 0.6864, 0.2745, 0.8645], ["Ca", 0.8882, 0.2503, 0.8806], ["O", 0.1567, 0.3047, 0.6229], ["Al", 0.0274, 0.68, 0.9473], ["Ca", 0.6175, 0.1577, 0.8208], ["Ca", 0.2475, 0.8285, 0.6626], ["Ca", 0.5956, 0.8694, 0.7184], ["O", 0.3296, 0.1836, 0.6214], ["O", 0.9942, 0.0924, 0.8967], ["Ca", 0.8508, 0.943, 0.7717], ["Ca", 0.1808, 0.2206, 0.9328], ["O", 0.6628, 0.9616, 0.6702], ["O", 0.6323, 0.1899, 0.746], ["O", 0.512, 0.013, 0.9651], ["Al", 0.6181, 0.0896, 0.6561], ["O", 0.9418, 0.801, 0.7461], ["Ca", 0.3342, 0.9438, 0.9331], ["O", 0.1541, 0.8401, 0.9654], ["O", 0.9999, 0.6966, 0.6723], ["O", 0.6933, 0.1086, 0.9117], ["O", 0.1564, 0.4498, 0.787], ["O", 0.2937, 0.2409, 0.882], ["O", 0.4132, 0.4674, 0.8265], ["O", 0.3448, 0.1643, 0.7192], ["O", 0.1369, 0.2861, 0.7319], ["O", 0.4, 0.8408, 0.7451], ["Al", 0.4336, 0.3489, 0.8018], ["O", 0.6274, 0.3264, 0.6219], ["Al", 0.5814, 0.159, 0.8915], ["Ca", 0.6094, 0.6688, 0.6602], ["O", 0.8117, 0.1698, 0.9644], ["Al", 0.9873, 0.8244, 0.6476], ["Al", 0.9184, 0.1931, 0.8173], ["O", 0.4061, 0.0295, 0.8768], ["Al", 0.2051, 0.0747, 0.8119], ["O", 0.6913, 0.8417, 0.623], ["Al", 0.1572, 0.1546, 0.6442], ["Al", 0.7585, 0.6275, 0.9289], ["Al", 0.9951, 0.4643, 0.7895], ["Al", 0.3226, 0.1188, 0.6835], ["O", 0.0176, 0.5249, 0.9638], ["O", 0.512, 0.4845, 0.9664], ["O", 0.61, 0.3735, 0.7924], ["Ca", 0.8212, 0.9899, 0.9343], ["O", 0.6751, 0.4677, 0.7343], ["Ca", 0.3883, 0.4066, 0.717], ["O", 0.5706, 0.6504, 0.71], ["Ca", 0.5052, 0.6566, 0.9385], ["Ca", 0.8102, 0.5367, 0.8334], ["Ca", 0.4762, 0.4903, 0.8784], ["Al", 0.7021, 0.3651, 0.7605], ["Al", 0.4839, 0.3471, 0.6421], ["O", 0.0501, 0.2423, 0.8442], ["O", 0.7394, 0.7667, 0.9145], ["Al", 0.331, 0.1245, 0.862], ["O", 0.8285, 0.0066, 0.7286], ["O", 0.849, 0.6629, 0.9637], ["Ca", 0.8737, 0.224, 0.7365], ["O", 0.8501, 0.842, 0.6683], ["O", 0.7608, 0.0324, 0.8258], ["O", 0.3493, 0.1944, 0.9627], ["O", 0.8891, 0.4209, 0.7589], ["O", 0.1453, 0.8299, 0.6226], ["Al", 0.181, 0.5204, 0.936], ["Ca", 0.8221, 0.489, 0.6494], ["Al", 0.3362, 0.5314, 0.8006], ["O", 0.3771, 0.7048, 0.8088], ["O", 0.3215, 0.6601, 0.9634], ["O", 0.0241, 0.6371, 0.7972], ["Al", 0.0446, 0.6057, 0.8943]]}, "structure_after_r2scan": {"lattice_angstrom": [[9.228, 5.328, 0.0], [-9.228, 5.328, 0.0], [0.0, 0.0, 46.641]], "sites_fractional": [["Si", 0.998, 0.493, 0.5887], ["Si", 0.1622, 0.8332, 0.5879], ["Si", 0.0004, 0.9956, 0.5867], ["Si", 0.1612, 0.3236, 0.5884], ["Si", 0.3322, 0.6646, 0.5803], ["Si", 0.3317, 0.1658, 0.5868], ["Si", 0.4999, 0.4985, 0.5876], ["Si", 0.673, 0.8316, 0.5891], ["Si", 0.4997, 0.9992, 0.5899], ["Si", 0.658, 0.3282, 0.5876], ["Si", 0.8344, 0.6663, 0.5881], ["Si", 0.829, 0.1576, 0.589], ["C", 0.1643, 0.6649, 0.5747], ["C", 0.3331, 0.9976, 0.5751], ["C", 0.165, 0.1628, 0.5733], ["C", 0.3297, 0.4954, 0.5749], ["C", 0.5021, 0.8321, 0.5756], ["C", 0.4965, 0.3322, 0.573], ["C", 0.6659, 0.664, 0.5745], ["C", 0.8338, 0.9969, 0.574], ["C", 0.6651, 0.1636, 0.5751], ["C", 0.8312, 0.4962, 0.5753], ["C", 0.9982, 0.8303, 0.5731], ["C", 0.997, 0.3271, 0.5749], ["Si", 0.1656, 0.6664, 0.5331], ["Si", 0.3335, 0.0001, 0.5342], ["Si", 0.1657, 0.1656, 0.5334], ["Si", 0.3324, 0.4983, 0.5331], ["Si", 0.5012, 0.834, 0.5335], ["Si", 0.4998, 0.3334, 0.5333], ["Si", 0.6672, 0.6663, 0.534], ["Si", 0.8338, 0.9995, 0.5338], ["Si", 0.6665, 0.1664, 0.5343], ["Si", 0.8325, 0.4988, 0.5343], ["Si", 0.9995, 0.8332, 0.5333], ["Si", 0.9985, 0.3311, 0.5342], ["C", 0.1667, 0.5, 0.5202], ["C", 0.3333, 0.8333, 0.5202], ["C", 0.1667, 1.0, 0.5202], ["C", 0.3333, 0.3333, 0.5202], ["C", 0.5, 0.6667, 0.5202], ["C", 0.5, 0.1667, 0.5202], ["C", 0.6667, 0.5, 0.5202], ["C", 0.8333, 0.8333, 0.5202], ["C", 0.6667, 1.0, 0.5202], ["C", 0.8333, 0.3333, 0.5202], ["C", 0.0, 0.6667, 0.5202], ["C", 0.0, 0.1667, 0.5202], ["Si", 0.1667, 0.5, 0.4796], ["Si", 0.3333, 0.8333, 0.4796], ["Si", 0.1667, 1.0, 0.4796], ["Si", 0.3333, 0.3333, 0.4796], ["Si", 0.5, 0.6667, 0.4796], ["Si", 0.5, 0.1667, 0.4796], ["Si", 0.6667, 0.5, 0.4796], ["Si", 0.8333, 0.8333, 0.4796], ["Si", 0.6667, 1.0, 0.4796], ["Si", 0.8333, 0.3333, 0.4796], ["Si", 0.0, 0.6667, 0.4796], ["Si", 0.0, 0.1667, 0.4796], ["C", 0.1667, 0.6667, 0.4661], ["C", 0.3333, 0.0, 0.4661], ["C", 0.1667, 0.1667, 0.4661], ["C", 0.3333, 0.5, 0.4661], ["C", 0.5, 0.8333, 0.4661], ["C", 0.5, 0.3333, 0.4661], ["C", 0.6667, 0.6667, 0.4661], ["C", 0.8333, 0.0, 0.4661], ["C", 0.6667, 0.1667, 0.4661], ["C", 0.8333, 0.5, 0.4661], ["C", 0.0, 0.8333, 0.4661], ["C", 0.0, 0.3333, 0.4661], ["Si", 0.1667, 0.6667, 0.4256], ["Si", 0.3333, 0.0, 0.4256], ["Si", 0.1667, 0.1667, 0.4256], ["Si", 0.3333, 0.5, 0.4256], ["Si", 0.5, 0.8333, 0.4256], ["Si", 0.5, 0.3333, 0.4256], ["Si", 0.6667, 0.6667, 0.4256], ["Si", 0.8333, 0.0, 0.4256], ["Si", 0.6667, 0.1667, 0.4256], ["Si", 0.8333, 0.5, 0.4256], ["Si", 0.0, 0.8333, 0.4256], ["Si", 0.0, 0.3333, 0.4256], ["C", 1.0, 0.5, 0.4122], ["C", 0.1667, 0.8333, 0.4122], ["C", 0.0, 0.0, 0.4122], ["C", 0.1667, 0.3333, 0.4122], ["C", 0.3333, 0.6667, 0.4122], ["C", 0.3333, 0.1667, 0.4122], ["C", 0.5, 0.5, 0.4122], ["C", 0.6667, 0.8333, 0.4122], ["C", 0.5, 1.0, 0.4122], ["C", 0.6667, 0.3333, 0.4122], ["C", 0.8333, 0.6667, 0.4122], ["C", 0.8333, 0.1667, 0.4122], ["Si", 1.0, 0.5, 0.3716], ["Si", 0.1667, 0.8333, 0.3716], ["Si", 0.0, 0.0, 0.3716], ["Si", 0.1667, 0.3333, 0.3716], ["Si", 0.3333, 0.6667, 0.3716], ["Si", 0.3333, 0.1667, 0.3716], ["Si", 0.5, 0.5, 0.3716], ["Si", 0.6667, 0.8333, 0.3716], ["Si", 0.5, 1.0, 0.3716], ["Si", 0.6667, 0.3333, 0.3716], ["Si", 0.8333, 0.6667, 0.3716], ["Si", 0.8333, 0.1667, 0.3716], ["C", 0.1667, 0.6667, 0.3581], ["C", 0.3333, 0.0, 0.3581], ["C", 0.1667, 0.1667, 0.3581], ["C", 0.3333, 0.5, 0.3581], ["C", 0.5, 0.8333, 0.3581], ["C", 0.5, 0.3333, 0.3581], ["C", 0.6667, 0.6667, 0.3581], ["C", 0.8333, 0.0, 0.3581], ["C", 0.6667, 0.1667, 0.3581], ["C", 0.8333, 0.5, 0.3581], ["C", 0.0, 0.8333, 0.3581], ["C", 0.0, 0.3333, 0.3581], ["H", 0.1667, 0.6667, 0.3352], ["H", 0.3333, 0.0, 0.3352], ["H", 0.1667, 0.1667, 0.3352], ["H", 0.3333, 0.5, 0.3352], ["H", 0.5, 0.8333, 0.3352], ["H", 0.5, 0.3333, 0.3352], ["H", 0.6667, 0.6667, 0.3352], ["H", 0.8333, 0.0, 0.3352], ["H", 0.6667, 0.1667, 0.3352], ["H", 0.8333, 0.5, 0.3352], ["H", 0.0, 0.8333, 0.3352], ["H", 0.0, 0.3333, 0.3352], ["Si", 0.0035, 0.5038, 0.9998], ["Si", 0.1661, 0.8375, 0.0007], ["Si", 0.0029, 0.0072, 0.9977], ["Si", 0.1661, 0.3417, 0.9981], ["Si", 0.333, 0.668, 0.9989], ["Si", 0.3361, 0.1734, 0.999], ["Si", 0.5026, 0.4989, 0.0012], ["Si", 0.667, 0.8361, 0.0001], ["Si", 0.5023, 0.0015, 0.0008], ["Si", 0.6697, 0.3341, 0.0023], ["Si", 0.835, 0.6686, 0.9999], ["Si", 0.8323, 0.1686, 0.9999], ["C", 0.1683, 0.6704, 0.0135], ["C", 0.3343, 0.0042, 0.0125], ["C", 0.1693, 0.1735, 0.0118], ["C", 0.3351, 0.5025, 0.0129], ["C", 0.4987, 0.8339, 0.0134], ["C", 0.5022, 0.3334, 0.0145], ["C", 0.6688, 0.6684, 0.0132], ["C", 0.8355, 0.0034, 0.0129], ["C", 0.6674, 0.1675, 0.0146], ["C", 0.8361, 0.5028, 0.0134], ["C", 0.9995, 0.8375, 0.0129], ["C", 0.9996, 0.336, 0.0129], ["Si", 0.1672, 0.6672, 0.0538], ["Si", 0.3334, 0.0009, 0.0536], ["Si", 0.1671, 0.1682, 0.053], ["Si", 0.3333, 0.5002, 0.0535], ["Si", 0.4993, 0.8329, 0.0538], ["Si", 0.4997, 0.3327, 0.0544], ["Si", 0.6674, 0.6671, 0.0538], ["Si", 0.8341, 0.0007, 0.0534], ["Si", 0.6668, 0.1663, 0.0545], ["Si", 0.8342, 0.5006, 0.054], ["Si", 0.9993, 0.8342, 0.0536], ["Si", 0.9999, 0.3336, 0.0536], ["C", 0.1667, 0.5, 0.0674], ["C", 0.3333, 0.8333, 0.0674], ["C", 0.1667, 1.0, 0.0674], ["C", 0.3333, 0.3333, 0.0674], ["C", 0.5, 0.6667, 0.0674], ["C", 0.5, 0.1667, 0.0674], ["C", 0.6667, 0.5, 0.0674], ["C", 0.8333, 0.8333, 0.0674], ["C", 0.6667, 1.0, 0.0674], ["C", 0.8333, 0.3333, 0.0674], ["C", 0.0, 0.6667, 0.0674], ["C", 0.0, 0.1667, 0.0674], ["Si", 0.1667, 0.5, 0.108], ["Si", 0.3333, 0.8333, 0.108], ["Si", 0.1667, 1.0, 0.108], ["Si", 0.3333, 0.3333, 0.108], ["Si", 0.5, 0.6667, 0.108], ["Si", 0.5, 0.1667, 0.108], ["Si", 0.6667, 0.5, 0.108], ["Si", 0.8333, 0.8333, 0.108], ["Si", 0.6667, 1.0, 0.108], ["Si", 0.8333, 0.3333, 0.108], ["Si", 0.0, 0.6667, 0.108], ["Si", 0.0, 0.1667, 0.108], ["C", 0.1667, 0.6667, 0.1215], ["C", 0.3333, 0.0, 0.1215], ["C", 0.1667, 0.1667, 0.1215], ["C", 0.3333, 0.5, 0.1215], ["C", 0.5, 0.8333, 0.1215], ["C", 0.5, 0.3333, 0.1215], ["C", 0.6667, 0.6667, 0.1215], ["C", 0.8333, 0.0, 0.1215], ["C", 0.6667, 0.1667, 0.1215], ["C", 0.8333, 0.5, 0.1215], ["C", 0.0, 0.8333, 0.1215], ["C", 0.0, 0.3333, 0.1215], ["Si", 0.1667, 0.6667, 0.162], ["Si", 0.3333, 0.0, 0.162], ["Si", 0.1667, 0.1667, 0.162], ["Si", 0.3333, 0.5, 0.162], ["Si", 0.5, 0.8333, 0.162], ["Si", 0.5, 0.3333, 0.162], ["Si", 0.6667, 0.6667, 0.162], ["Si", 0.8333, 0.0, 0.162], ["Si", 0.6667, 0.1667, 0.162], ["Si", 0.8333, 0.5, 0.162], ["Si", 0.0, 0.8333, 0.162], ["Si", 0.0, 0.3333, 0.162], ["C", 1.0, 0.5, 0.1753], ["C", 0.1667, 0.8333, 0.1753], ["C", 0.0, 0.0, 0.1753], ["C", 0.1667, 0.3333, 0.1753], ["C", 0.3333, 0.6667, 0.1753], ["C", 0.3333, 0.1667, 0.1753], ["C", 0.5, 0.5, 0.1753], ["C", 0.6667, 0.8333, 0.1753], ["C", 0.5, 1.0, 0.1753], ["C", 0.6667, 0.3333, 0.1753], ["C", 0.8333, 0.6667, 0.1753], ["C", 0.8333, 0.1667, 0.1753], ["Si", 1.0, 0.5, 0.2159], ["Si", 0.1667, 0.8333, 0.2159], ["Si", 0.0, 0.0, 0.2159], ["Si", 0.1667, 0.3333, 0.2159], ["Si", 0.3333, 0.6667, 0.2159], ["Si", 0.3333, 0.1667, 0.2159], ["Si", 0.5, 0.5, 0.2159], ["Si", 0.6667, 0.8333, 0.2159], ["Si", 0.5, 1.0, 0.2159], ["Si", 0.6667, 0.3333, 0.2159], ["Si", 0.8333, 0.6667, 0.2159], ["Si", 0.8333, 0.1667, 0.2159], ["C", 0.1667, 0.6667, 0.2295], ["C", 0.3333, 0.0, 0.2295], ["C", 0.1667, 0.1667, 0.2295], ["C", 0.3333, 0.5, 0.2295], ["C", 0.5, 0.8333, 0.2295], ["C", 0.5, 0.3333, 0.2295], ["C", 0.6667, 0.6667, 0.2295], ["C", 0.8333, 0.0, 0.2295], ["C", 0.6667, 0.1667, 0.2295], ["C", 0.8333, 0.5, 0.2295], ["C", 0.0, 0.8333, 0.2295], ["C", 0.0, 0.3333, 0.2295], ["H", 0.1667, 0.6667, 0.2524], ["H", 0.3333, 0.0, 0.2524], ["H", 0.1667, 0.1667, 0.2524], ["H", 0.3333, 0.5, 0.2524], ["H", 0.5, 0.8333, 0.2524], ["H", 0.5, 0.3333, 0.2524], ["H", 0.6667, 0.6667, 0.2524], ["H", 0.8333, 0.0, 0.2524], ["H", 0.6667, 0.1667, 0.2524], ["H", 0.8333, 0.5, 0.2524], ["H", 0.0, 0.8333, 0.2524], ["H", 0.0, 0.3333, 0.2524], ["Al", 0.1568, 0.2798, 0.7701], ["Ca", 0.837, 0.6705, 0.7072], ["O", 0.9259, 0.6469, 0.9141], ["O", 0.9782, 0.1619, 0.7835], ["O", 0.4929, 0.4934, 0.6226], ["O", 0.0121, 0.0244, 0.9631], ["O", 0.711, 0.6445, 0.8568], ["O", 0.5041, 0.9942, 0.6246], ["O", 0.1584, 0.3621, 0.9632], ["O", 0.0012, 0.128, 0.6662], ["O", 0.6662, 0.3228, 0.9665], ["Al", 0.5254, 0.3358, 0.9467], ["O", 0.2526, 0.2036, 0.7886], ["Ca", 0.2279, 0.7741, 0.8252], ["O", 0.3261, 0.2737, 0.6682], ["O", 0.6617, 0.8329, 0.9659], ["Ca", 0.6618, 0.7716, 0.825], ["O", 0.8194, 0.1342, 0.6241], ["O", 0.1619, 0.9935, 0.6678], ["O", 0.5257, 0.1917, 0.9244], ["O", 0.8865, 0.3268, 0.8166], ["O", 0.0413, 0.6599, 0.8604], ["Al", 0.9888, 0.7516, 0.7811], ["O", 0.6127, 0.4448, 0.6704], ["O", 0.1789, 0.6973, 0.9215], ["Ca", 0.9864, 0.3154, 0.6524], ["O", 0.0283, 0.4347, 0.907], ["Al", 0.6617, 0.1641, 0.9475], ["Ca", 0.6169, 0.2785, 0.7031], ["O", 0.6038, 0.4681, 0.9187], ["Ca", 0.0322, 0.0368, 0.7083], ["Ca", 0.3923, 0.027, 0.7549], ["Al", 0.1182, 0.1566, 0.869], ["O", 0.847, 0.68, 0.6229], ["O", 0.4613, 0.075, 0.6742], ["Ca", 0.6427, 0.6142, 0.76], ["O", 0.6216, 0.8056, 0.7759], ["O", 0.4487, 0.9618, 0.7987], ["Al", 0.8231, 0.9784, 0.6506], ["Ca", 0.9045, 0.8086, 0.8795], ["O", 0.7646, 0.2605, 0.6708], ["O", 0.1484, 0.906, 0.7945], ["O", 0.8268, 0.7204, 0.7983], ["O", 0.3124, 0.4954, 0.9143], ["O", 0.4112, 0.4546, 0.772], ["O", 0.1453, 0.0212, 0.8492], ["Al", 0.4699, 0.8283, 0.7805], ["O", 0.3968, 0.1749, 0.8273], ["O", 0.0119, 0.9931, 0.6224], ["O", 0.0057, 0.4899, 0.6231], ["O", 0.6889, 0.268, 0.8649], ["Ca", 0.8919, 0.244, 0.8806], ["O", 0.1573, 0.3035, 0.6231], ["Al", 0.0296, 0.6762, 0.9475], ["Ca", 0.6256, 0.1508, 0.8213], ["Ca", 0.2599, 0.8383, 0.6606], ["Ca", 0.6009, 0.862, 0.7184], ["O", 0.3297, 0.182, 0.6217], ["O", 0.9998, 0.0835, 0.8974], ["Ca", 0.8602, 0.9311, 0.7713], ["Ca", 0.1823, 0.215, 0.9339], ["O", 0.6666, 0.9611, 0.6705], ["O", 0.6387, 0.1811, 0.7453], ["O", 0.514, 0.0124, 0.9655], ["Al", 0.6242, 0.0887, 0.6552], ["O", 0.9555, 0.7973, 0.7464], ["Ca", 0.3386, 0.9364, 0.9333], ["O", 0.1566, 0.8366, 0.9653], ["O", 0.0061, 0.6961, 0.6719], ["O", 0.6968, 0.1042, 0.9125], ["O", 0.1632, 0.4357, 0.7882], ["O", 0.2998, 0.2342, 0.8829], ["O", 0.4225, 0.4572, 0.8265], ["O", 0.3535, 0.1615, 0.7194], ["O", 0.1394, 0.2729, 0.733], ["O", 0.4098, 0.8338, 0.7457], ["Al", 0.4408, 0.3376, 0.8018], ["O", 0.6278, 0.3219, 0.6221], ["Al", 0.5855, 0.1542, 0.8922], ["Ca", 0.6181, 0.6631, 0.6603], ["O", 0.8134, 0.1681, 0.9649], ["Al", 0.9905, 0.8219, 0.6473], ["Al", 0.924, 0.181, 0.8185], ["O", 0.4096, 0.0221, 0.8787], ["Al", 0.2134, 0.0641, 0.8127], ["O", 0.6928, 0.8391, 0.6234], ["Al", 0.1594, 0.154, 0.6442], ["Al", 0.7619, 0.6248, 0.9291], ["Al", 0.0023, 0.4514, 0.7903], ["Al", 0.328, 0.1198, 0.6835], ["O", 0.0184, 0.5217, 0.9643], ["O", 0.5136, 0.4827, 0.9665], ["O", 0.6154, 0.3601, 0.7921], ["Ca", 0.8235, 0.987, 0.9352], ["O", 0.6929, 0.4646, 0.7347], ["Ca", 0.3874, 0.3995, 0.718], ["O", 0.5767, 0.6423, 0.7106], ["Ca", 0.5066, 0.6539, 0.9386], ["Ca", 0.8173, 0.5346, 0.8337], ["Ca", 0.4801, 0.4836, 0.8788], ["Al", 0.7117, 0.3553, 0.7605], ["Al", 0.4854, 0.3439, 0.6421], ["O", 0.0559, 0.2356, 0.8454], ["O", 0.7436, 0.7647, 0.9149], ["Al", 0.3372, 0.1177, 0.8629], ["O", 0.8334, 0.9957, 0.7288], ["O", 0.8511, 0.6603, 0.9639], ["Ca", 0.8811, 0.2147, 0.7357], ["O", 0.8554, 0.8408, 0.6688], ["O", 0.7661, 0.0234, 0.8282], ["O", 0.3521, 0.1935, 0.9631], ["O", 0.8967, 0.4043, 0.7599], ["O", 0.1442, 0.8293, 0.6223], ["Al", 0.1816, 0.5154, 0.9367], ["Ca", 0.8246, 0.4871, 0.649], ["Al", 0.3448, 0.5213, 0.8008], ["O", 0.3858, 0.6949, 0.8092], ["O", 0.3237, 0.6577, 0.9637], ["O", 0.0309, 0.6247, 0.7973], ["Al", 0.0466, 0.5988, 0.8946]]}, "definitions": "The barrier for holes is the channel's valence edge less the insulator's, and that for electrons is the insulator's conduction edge less the channel's. By our own rule, the glass's valence edge passes over one filled level for every 20 anions, which in oxides usually puts it 0.2 to 0.7 eV under the highest, and with nitrogen can put it further. Its conduction edge passes over up to as many empty levels that are spread over fewer than ten atoms.", "run_times": ["r²SCAN and HSE06 on the channel's crystal (8 atoms): 8 s on 16 vCPUs (Intel Xeon).", "melt, quench and vibrations of the glass with PET-MAD, 6 runs (117 atoms): 2,950 to 3,845 s each on 4 vCPUs (AMD EPYC).", "r²SCAN relaxation of the glass in the DFT code, 6 runs (117 atoms): 93 to 807 s each on 16 vCPUs (AMD EPYC, Intel Xeon).", "levels of the glass in the DFT code, once with HSE06 and twice with dielectric-dependent PBE0, 6 runs (117 atoms): 237 to 385 s each on 16 vCPUs (AMD EPYC, Intel Xeon).", "melt and quench of the insulator on the channel with PET-MAD, 10 runs (288 atoms): 717 to 1,830 s each on 16 vCPUs (AMD EPYC, Intel Xeon).", "r²SCAN relaxation of the stack in the DFT code, 10 runs (384 atoms): 203 to 526 s each on 16 vCPUs (AMD EPYC, Intel Xeon)."]}